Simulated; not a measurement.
{"formula": "Hg2VO3(AsO4)", "space_group": "Cm", "property": "orbital make-up of the electronic states", "method": {"name": "r²SCAN, with Löwdin's projections of the states", "program": "our DFT code", "known_error": "In our tests on 61 crystals, our DFT code and VASP agreed within 0.05 eV on a centre and 1 point on a share nine times in ten, but another choice of orbitals often changes a share by 10 to 60% of itself, and typically moves a centre by 0.1 eV, or by 0.3 for an early metal's d and 0.7 for a metal's p."}, "notes": ["Our DFT code projects the states on free atoms' orbitals, made orthogonal by Löwdin's method, and our own script averages over energy, so counts and shares are approximate.", "A shell's centre is the mean energy of the middle 80% of its filled states, over all its element's atoms, and its marks are the means around their 10% and 90% points. Its count includes its share of the bonds, so a formally empty shell has one too.", "What a shell has below the lowest energy that is counted, as in the 2s bands of N, O and F, is left out, so its count can be short.", "Energies are from the valence-band top, and states are counted down to −12 eV, or −17 for Hg 5d and As 4s. A shell may have gaps between its marks, so its centre is a mean and needn't be a level. Weight in a distant band can pull a mark far out, and the centre too.", "The shares of the highest filled and the lowest empty state are means over any states that are degenerate with them. Those within 0.3 eV can differ, since a flatter band nearby can outweigh that state.", "These states are calculated without spin–orbit coupling, which would split Hg 5d.", "The remaining notes are on the crystal's structure and ground state.", "The gap in r²SCAN is typically 20 to 30% too narrow, by our tests."], "caution": "Some of these results are doubtful; see the notes after them.", "structure": {"cell": {"a": 7.298, "b": 9.067, "c": 4.953, "beta": 103.08}, "sites": [["Hg", "4b", 0, 0.2012, 0], ["V", "2a", 0.2863, 0, 0.5802], ["As", "2a", 0.7275, 0, 0.4105], ["O", "2a", 0.1193, 0, 0.2813], ["O", "2a", 0.5113, 0, 0.4923], ["O", "2a", 0.8905, 0, 0.71], ["O", "4b", 0.2391, 0.3453, 0.2268], ["O", "4b", 0.2671, 0.1524, 0.7686]], "relaxed_in": "r²SCAN", "starting_structure": "a calculated one from the Open Quantum Materials Database"}, "values": {"filled_shells": {"Hg 5d": {"electrons_per_atom": 9.9, "centre_eV": -4.8, "lower_mark_eV": -6.0, "upper_mark_eV": -2.2}, "V 3d": {"electrons_per_atom": 2.9, "centre_eV": -3.58, "lower_mark_eV": -5.8, "upper_mark_eV": -1.7}, "As 4s": {"electrons_per_atom": 0.5, "centre_eV": -9.22, "lower_mark_eV": -9.4, "upper_mark_eV": -6.2}, "As 4p": {"electrons_per_atom": 1.1, "centre_eV": -5.24, "lower_mark_eV": -6.6, "upper_mark_eV": -2.4}, "O 2p": {"electrons_per_atom": 5.0, "centre_eV": -2.88, "lower_mark_eV": -6.1, "upper_mark_eV": -0.9}}, "shares_within_0.3_eV_of_the_valence_band_top_percent": {"O 2p": 75, "Hg 5d": 20, "V 3d": 2, "the rest": 2}, "shares_within_0.3_eV_of_the_conduction_band_bottom_percent": {"O 2p": 13, "V 3d": 7, "As 4s": 6, "Hg 5d": 1, "the rest": 72}, "shares_of_the_highest_filled_state_percent": {"O 2p": 77, "Hg 5d": 20, "V 3d": 2, "the rest": 1}, "shares_of_the_lowest_empty_state_percent": {"O 2p": 14, "As 4s": 6, "Hg 5d": 1, "V 3d": 1, "the rest": 78}}, "ground_state": {"method": "r²SCAN", "program": "our DFT code", "energy_above_hull_meV_per_atom": 14, "magnetic_order": "none"}, "notes_on_the_results": {"notes": ["The rest of the states lies in shells that aren't named, such as most elements' outer s, or in no orbital, as between the atoms. At the conduction-band bottom it is so large that the named shells are a poor description. Most metals' empty p shells aren't projected on, so their neighbours' counts and shares take in part of that weight."]}, "run_times": {"this_property": ["Our DFT code, r²SCAN single point with density of states (11 atoms, 5×5×5 k-mesh, 1,200-point k-mesh for the density of states): 51 s on 16 vCPUs (Intel Xeon)."]}}